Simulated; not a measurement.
{"formula": "Bi2TeS2", "space_group": "R-3m", "property": "dielectric response", "method": {"name": "r²SCAN perturbation theory for the field, and r²SCAN+rVV10 finite displacements for the vibrations, at 0 K", "program": "dft", "known_error": "In our tests of r²SCAN on salts of Pb or Bi, without spin–orbit coupling, the static permittivity was typically 17% from the measured one and up to 68% (12 crystals), and the electronic permittivity was typically 26% too low where it was over 10 (6 crystals)."}, "notes": ["The indices and the reflectance, at normal incidence, hold well below the gap and above the vibrations, and the polarisability is by Clausius and Mossotti's relation. A single permittivity is a mean over directions, and the single index and the reflectance follow from the mean electronic permittivity. The principal indices are listed lowest first, and the birefringence is their spread.", "Tensors have x along a and y in the plane of a and b, and a Born tensor is that of the atom at its site's listed position, with a row for each direction of the field.", "The listed frequencies are harmonic, at Γ and transverse, with each degenerate set given once. Stability away from Γ wasn't calculated.", "The remaining notes are on the crystal's structure and ground state.", "The ground state's two gaps alone don't show whether spin–orbit coupling has inverted the bands.", "Without spin–orbit coupling, the gap in r²SCAN+rVV10 of a compound of Pb, Bi or Po can be far wider than the real one, as it is in PbTe and Bi₂Te₃.", "With spin–orbit coupling a gap in r²SCAN+rVV10 is usually too narrow, unless the bands are inverted, so it needn't be nearer the real one than the gap without."], "caution": "Some of these results are doubtful; see the notes after them.", "structure": {"cell": {"a": 4.156, "c": 29.013}, "sites": [["Bi", "6c", 0, 0, 0.4077], ["Te", "3a", 0, 0, 0], ["S", "6c", 0, 0, 0.2127]], "relaxed_in": "r²SCAN+rVV10", "starting_structure": "a calculated one from the Open Quantum Materials Database"}, "values": {"static_permittivity": 79.2, "electronic_permittivity": 15.5, "ionic_permittivity": 63.7, "refractive_index": 3.94, "principal_refractive_indices": [3.117, 4.295, 4.295], "birefringence": 1.178, "reflectance_below_the_gap": 0.354, "electronic_polarisability_Å3_per_formula_unit": 28.6, "static_permittivity_tensor": [[113, 0, 0], [0, 113, 0], [0, 0, 12.3]], "electronic_permittivity_tensor": [[18.4, 0, 0], [0, 18.4, 0], [0, 0, 9.72]], "born_charges_e": [{"site": "Bi", "mean": 5.55, "tensor": [[7.07, 0, 0], [0, 7.07, 0], [0, 0, 2.5]]}, {"site": "Te", "mean": -3.67, "tensor": [[-4.11, 0, 0], [0, -4.11, 0], [0, 0, -2.79]]}, {"site": "S", "mean": -3.71, "tensor": [[-5.02, 0, 0], [0, -5.02, 0], [0, 0, -1.11]]}], "infrared_active_frequencies_cm-1": [64, 129, 166, 222], "permittivity_that_each_adds": [52.6, 0.61, 10.2, 0.25], "other_optical_frequencies_cm-1": [44, 80, 204, 243], "highest_polar_longitudinal_frequency_cm-1": 246}, "ground_state": {"method": "r²SCAN+rVV10", "program": "dft", "energy_above_hull_meV_per_atom": 87, "magnetic_order": "none"}, "notes_on_the_results": {"notes": ["The least direct gap is only 1.48 eV in r²SCAN+rVV10, whose gaps are usually too narrow, and spin–orbit coupling is left out, so the electronic permittivity and the figures that follow from it may be far off.", "Of the 63.7 that the ions add to the mean permittivity, 52.6 comes from the vibration at 64 cm⁻¹ (kinetic energy 65% Te and 29% Bi) and 10.2 from that at 166 cm⁻¹ (84% S and 14% Te). The polar vibrations' mean frequency, weighted by what each adds and taken over inverse squares, is 69 cm⁻¹.", "The lowest optical vibration's kinetic energy is 94% Bi, and the highest one's 88% S and 12% Bi.", "Spin–orbit coupling more than halves the gap in r²SCAN+rVV10, so these values, which leave it out, may be far off.", "The structure's symmetry forbids piezoelectricity."]}, "run_times": {"this_property": ["r²SCAN+rVV10 finite-difference Γ-point phonons with their ground state (5 atoms, 200 k-points): 15 s on 16 vCPUs (AMD EPYC).", "r²SCAN DFPT permittivity and Born charges with their ground state (5 atoms, 200 k-points, further k-points of its own for the field's response): 15 s on 16 vCPUs (AMD EPYC).", "Together these used 8.0 vCPU-minutes."]}}